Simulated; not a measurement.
{"formula": "TiMn2AlC2", "space_group": "P6_3/mmc", "property": "magnetocrystalline anisotropy and orbital moments", "method": {"name": "r²SCAN with spin–orbit coupling, in the projected form, by second variation, summed by tetrahedra", "program": "dft", "known_error": "On 20 ferromagnetic metals in our tests, given their measured structures and orders, it had the measured easy direction for 16 and the anisotropy constant within a factor of two for 10, but another order can reverse its sign. r²SCAN has no unique form for spins that can tilt. On 60 random magnets with small cells, in the DFT code but with smearing, older PAW data and coarser k-meshes, the spin–orbit part in its multicollinear form, which we trust less, differed from the projected form's by a median of 21%, and had the other sign for 6. In the projected form, second variation came within 10% of self-consistent runs for 56 of the 58 of those that had both."}, "notes": ["The anisotropy is for 0 K, and includes the dipolar energy. We haven't tested the orbital moments against measurements.", "The remaining notes are on the crystal's structure and ground state.", "r²SCAN can give a metal moments that are too large, or that the real one lacks, and can choose the wrong order."], "structure": {"cell": {"a": 2.93, "c": 17.662}, "sites": [["Ti", "2a", 0, 0, 0], ["Mn", "4f", "1/3", "2/3", 0.1305], ["Al", "2b", 0, 0, 0.25], ["C", "4f", "1/3", "2/3", 0.5762]], "relaxed_in": "r²SCAN", "starting_structure": "a calculated one, made by putting other elements into a structure from the Materials Project or the Crystallography Open Database and relaxing it with the learned potential PET-OMat"}, "values": {"anisotropy_constant_MJ_per_m3": -0.89, "anisotropy_energy_meV_per_magnetic_atom": -0.18, "easy_plane_at_right_angles_to": "c", "direction_is_clear_of_the_k_point_error": true, "orbital_moments_μB": {"spins along c": {"Ti": -0.008, "Mn": 0.013}, "spins along a": {"Ti": -0.014, "Mn": 0.021}}}, "ground_state": {"method": "r²SCAN", "program": "dft", "energy_above_hull_meV_per_atom": 7, "magnetic_order": "antiferromagnetic"}, "notes_on_the_results": {"notes": ["In the calculated order, spins are parallel out to 2.93 Å, and opposed in all of the Mn–Mn pairs at 4.22 Å and in none at 4.91 Å. The real crystal's pattern can be another.", "Spin–orbit coupling is added to the collinear state by second variation. In r²SCAN the spin moments within atomic spheres are Ti ±0.08, Mn ±2.07, C ±0.11 μB.", "The spins lie in the plane at right angles to c. Along c they cost 0.183 meV per magnetic atom more, so K = −0.89 MJ/m³, to within about 0.09 from the k-points and how they are summed.", "In meV per magnetic atom, the energy along a less that along c is made of −0.060 from spin–orbit coupling in second variation with smearing, −0.037 from removing the smearing and −0.085 from the dipolar fields between the atoms (without a sample's shape). Half the change in each element's spin–orbit energy is Ti −0.023, Mn −0.038, Al +0.001, C +0.000. That splits what two elements cause together equally between them, and would add up to the first part if second order were exact. The shares leave out what removing the smearing adds, so they are at best a rough guide to which element causes the anisotropy.", "Orbital moments are means over a site's atoms, projected on orthogonalised (Löwdin) atomic orbitals, in second variation, and positive where parallel to the atom's spin.", "The dipolar part is summed over the spin density of the run without spin–orbit coupling. It leaves out each atom's field on itself, taking an atom to be all the points that lie nearest to it. With touching spheres as the atoms, it would be −0.083 meV per magnetic atom, in place of −0.085.", "In its projected form, r²SCAN sees the spin density only along the direction that is being tested, so a tilt of the spins away from that direction has no exchange field.", "The finest k-mesh has 13,689 points. The directions' energies are summed on it by tetrahedra, which have no smearing but converge more slowly with the k-mesh. The density, the spin and orbital moments and the elements' shares have a Gaussian smearing of 0.1 eV. The PAW data and the cutoff, of 528 eV, are the defaults of the DFT code."]}, "run_times": {"this_property": ["r²SCAN single point (12 atoms, 507 k-points, spin-polarised): 29 s on 4 vCPUs (Intel Xeon).", "NumPy and SciPy, dipolar sum over the spin density: 7 s on 4 vCPUs (Intel Xeon).", "r²SCAN single point with force-theorem magnetic anisotropy, continued from the converged state, 2 runs (12 atoms, 507 k-points, spin-polarised): 3.6 min (4,056-point k-mesh for the non-self-consistent bands) and 9.0 min (13,689-point k-mesh for the non-self-consistent bands) on 4 vCPUs (Intel Xeon).", "Together these used 53 vCPU-minutes."]}}